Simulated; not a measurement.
{"formula": "Mg3MoN4", "space_group": "Pmn2_1", "property": "second-order optical susceptibility", "method": {"name": "r²SCAN perturbation theory to third order, for the electrons at low frequency with the ions held", "program": "The DFT code, with our own scripts for the figures over directions", "known_error": "In our tests on 17 crystals with gaps over 1.5 eV in r²SCAN, a main entry was typically 15% from the one measured with infrared light and at worst 3 times it, in NaNO₂, and small entries were far rougher."}, "notes": ["The response has local fields but no excitons, and keeps r²SCAN's own gap, which is about 3.5 eV on its k-mesh, though a mesh can miss the band edges.", "d is half of χ⁽²⁾, in Voigt's notation with x, y and z along a, b and c. Symmetry, and Kleinman's at low frequency, gives the entries that aren't listed, and all change sign in the inverted crystal.", "A powder's d is Kurtz and Perry's root mean square over orientations, which ignores phase matching. The largest d is a size, without its sign.", "The remaining notes are on the crystal's structure and ground state.", "The gap in r²SCAN is typically 20 to 30% too narrow, by our tests."], "caution": "The crystal's structure or ground state is in some doubt; see the notes after the results.", "structure": {"cell": {"a": 6.727, "b": 5.816, "c": 5.227}, "sites": [["Mg", "2a", 0, 0.1612, 0], ["Mg", "4b", 0.2476, 0.3309, 0.4993], ["Mo", "2a", 0, 0.8293, 0.4905], ["N", "2a", 0, 0.1351, 0.5967], ["N", "2a", 0, 0.8266, 0.1379], ["N", "4b", 0.2306, 0.6774, 0.5974]], "relaxed_in": "r²SCAN", "starting_structure": "a calculated one from the Materials Project"}, "values": {"powder_d_pm_per_V": 4.38, "largest_d_with_pump_and_harmonic_polarised_alike_pm_per_V": 5.13, "light_polarised_for_that_d": "at θ = 58° from z and φ = 0° from x", "d_pm_per_V": {"d31": 4.84, "d32": 4.49, "d33": -2.76}, "refractive_indices_for_light_polarised": {"along a": 2.217, "along b": 2.163, "along c": 2.245}, "miller_ratio_pm_per_V": 0.075}, "ground_state": {"method": "r²SCAN", "program": "dft", "energy_above_hull_meV_per_atom": 0, "magnetic_order": "none"}, "notes_on_the_results": {"notes": ["Miller's ratio is the powder's d over the cube of the mean linear susceptibility. The run bounds its own numerical error at 0.07 pm/V in an entry of d.", "The remaining notes are on the crystal's structure and ground state.", "Learned potentials relaxed some other structures of this formula and put them higher, and DFT didn't calculate them, so one may still be lower."]}, "run_times": {"this_property": ["r²SCAN DFPT Raman tensors and χ⁽²⁾ with their ground state (16 atoms, 3×3×3 k-mesh, 6×6×6 k-mesh for the field's response in a reduced basis): 8.4 min on 16 vCPUs (Intel Xeon)."]}}